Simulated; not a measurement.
{"formula": "V2Co2Ir", "space_group": "P4/mbm", "property": "magnetic moments under pressure", "method": {"name": "r²SCAN, from cells of slightly less and more volume with the shape and atoms relaxed, at 0 K", "program": "dft", "known_error": "In our tests of r²SCAN on three strongly magnetic metals, the net moment's fall with pressure was within 12% of the measured one in two of them, but three times too small in YFe₂, and in 29 crystals whose d ln m/d ln V was 1 or more, another meta-GGA found no magnetic order in half, and typically differed by a factor of two in the rest."}, "notes": ["The values leave out spin–orbit coupling.", "The remaining notes are on the crystal's structure and ground state.", "r²SCAN puts the magnetic metals Cr, Fe and Co too low in energy beside many of their compounds, so one that has been made can seem unstable, most of all where that element is among its competing phases.", "r²SCAN can give a metal moments that are too large, or that the real one lacks, and can choose the wrong order."], "caution": "The crystal's structure or ground state is in some doubt; see the notes after the results.", "values": {"log_moment_slope_with_log_volume": 7.54, "hydrostatic_bulk_modulus_GPa": 240}, "structure": {"cell": {"a": 6.576, "c": 2.795}, "sites": [["V", "4g", 0.176, 0.676, 0], ["Co", "4h", 0.3736, 0.8736, 0.5], ["Ir", "2b", 0, 0, 0.5]], "relaxed_in": "r²SCAN", "starting_structure": "a calculated one from the Alexandria database"}, "ground_state": {"method": "r²SCAN", "program": "dft", "energy_above_hull_meV_per_atom": 162, "magnetic_order": "antiferromagnetic", "kind_of_order_is_decided_in_this_method": false}, "notes_on_the_results": {"notes": ["With 2% less and more volume (steps of 0.02 in ln V), and the shape and atoms relaxed, in the same magnetic order, the pressure changes by +5.03 and −4.57 GPa, which is a bulk modulus of 240 GPa. Each 1% of volume changes a by 0.28% and c by 0.44%.", "The integral of the spin density's size, which is 0.40 μB per atom, changes by −15.92% when squeezed and by +14.22% when stretched, so d ln m/d ln V is 7.54.", "The remaining notes are on the crystal's structure and ground state.", "The magnetic order is undecided, since the lowest states are too close to rank with confidence."]}, "run_times": {"this_property": ["r²SCAN relaxation in a fixed cell, 5 runs (10 atoms, 704 k-points, spin-polarised): from 16 s (2 steps) to 59 s (3 steps) on 16 vCPUs, summing to 2.9 min."]}}